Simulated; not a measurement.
{"formula": "Ba6NiPtAu2", "space_group": "R3", "property": "electric field gradients and quadrupole couplings", "method": {"name": "r²SCAN", "program": "our DFT code", "known_error": "These runs use's own PAW data, which differ from the ground state's."}, "notes": ["The gradients are for atoms at rest. Vzz is the tensor's principal value of largest size. A coupling is the size of eQVzz/h, for the isotope's tabulated quadrupole moment Q (Stone, IAEA, INDC(NDS)-0833, 2021). A site's number counts its element's sites in the structure's order.", "Spin–orbit coupling is left out, which can move the gradients at and beside Pt and Au. In our tests it moved some heavy elements' by next to nothing, and Bi's in Bi₂Se₃ by over half."], "caution": "Some of these results are doubtful; see the notes after them.", "values": {"sites": {"Ba1": {"Vzz_1e21_V_per_m2": 5.21, "asymmetry": 0.61, "isotope": "137Ba", "quadrupole_coupling_size_MHz": 29.7, "highest_NQR_line_MHz": 15.8}, "Ba2": {"Vzz_1e21_V_per_m2": 5.72, "asymmetry": 0.9, "isotope": "137Ba", "quadrupole_coupling_size_MHz": 32.7, "highest_NQR_line_MHz": 18.4}, "Ni": {"Vzz_1e21_V_per_m2": 0.42, "asymmetry": 0.0, "isotope": "61Ni", "quadrupole_coupling_size_MHz": 1.66, "highest_NQR_line_MHz": 0.831}, "Pt": {"Vzz_1e21_V_per_m2": null}, "Au1": {"Vzz_1e21_V_per_m2": -3.95, "asymmetry": 0.0, "Vzz_axis": "along c", "isotope": "197Au", "quadrupole_coupling_size_MHz": 52.3, "highest_NQR_line_MHz": 26.1}, "Au2": {"Vzz_1e21_V_per_m2": -4.76, "asymmetry": 0.0, "Vzz_axis": "along c", "isotope": "197Au", "quadrupole_coupling_size_MHz": 62.9, "highest_NQR_line_MHz": 31.5}}}, "structure": {"cell": {"a": 7.997, "c": 22.218}, "sites": [["Ba", "9b", 0.0061, 0.3646, 0], ["Ba", "9b", 0.0072, 0.6422, 0.4998], ["Ni", "3a", 0, 0, 0.7462], ["Pt", "3a", 0, 0, 0.2459], ["Au", "3a", 0, 0, 0.4293], ["Au", "3a", 0, 0, 0.9288]], "relaxed_in": "r²SCAN", "starting_structure": "a calculated one from the Alexandria database"}, "ground_state": {"method": "r²SCAN", "program": "our DFT code", "energy_above_hull_meV_per_atom": 93, "magnetic_order": "none"}, "notes_on_the_results": {"notes": ["In 10²¹ V/m², Vzz comes out as −0.23 (asymmetry 0.00) at Pt. That isn't given as a value, since it changes much with the k-points.", "By Löwdin's projections in our DFT code, Au1's d orbitals hold 9.72 electrons, and dxy + dx²−y² − (dxz + dyz)/2 − dz² is 0.00, with z along the axis of Vzz; Au2's d orbitals hold 9.72 electrons, and dxy + dx²−y² − (dxz + dyz)/2 − dz² is 0.00, with z along the axis of Vzz. These counts move charge from anions to cations, so they compare only between sites with like neighbours, and to about 0.03 electron. A positive imbalance makes Vzz more positive, but uneven p orbitals, which aren't counted, often outweigh it.", "The gradient at Au1 and Au2 is less sure than the known error says. Those of linear gold(I) were 11 to 38% too small, and those of square-planar gold(III) up to 1.9 mm/s off, most of all where the measured one is near zero.", "The gradient at Ni is less sure than the known error says. In our repeats of gradients over 0.3 × 10²¹ V/m² that passed our other checks, our DFT code's and VASP's sizes differed by over a quarter at 17 of 48 sites of Ni, against 4% of the sites of most other elements.", "At Ba1, Ba2 and Ni, a coarser mesh of k-points may change the gradient by up to a quarter, or by 0.04 × 10²¹ V/m² where it is small.", "Where the asymmetry is near 1, Vzz's sign and axis say little."]}, "run_times": {"this_property": ["Our DFT code, r²SCAN single point with electric field gradients (10 atoms, 11×11×11 k-mesh): 3.5 min on 16 vCPUs (Intel Xeon).", "Our DFT code, r²SCAN single point with electric field gradients on a coarser k-mesh as a check (10 atoms, 448 k-points): 2.6 min on 4 vCPUs (Intel Xeon).", "Our DFT code, r²SCAN single point (10 atoms, 245 k-points): 25 s on 16 vCPUs (AMD EPYC).", "Together these used 73 vCPU-minutes."]}}